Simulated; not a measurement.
{"formula": "InSbSe", "space_group": "Cm", "property": "infrared spectrum", "method": {"name": "r²SCAN+rVV10, from the harmonic vibrations at Γ and the Born charges, with the response to a field in r²SCAN", "program": "dft", "known_error": "In our tests of r²SCAN on 200 measured infrared and Raman lines of 41 crystals, half of the frequencies were within 1.6% and nine in ten within 7%, soft ones worst, but no intensity was compared with a measurement."}, "notes": ["By symmetry, the optical modes are 10A′ + 5A″, seen in both Raman and infrared spectra.", "Only a few kinds of bond are examined in naming a mode's motion, so it may also stretch others.", "The lines are at their harmonic, transverse frequencies. Stability away from Γ wasn't calculated. Intensities are areas, averaged over directions and for a mole of the formula as it's written. A relative one has the largest as 100. Brackets give the direction of the field that is absorbed. Only the main shares of the kinetic energy are given.", "The values leave out spin–orbit coupling.", "The remaining notes are on the crystal's structure and ground state.", "Without spin–orbit coupling, a narrow gap in r²SCAN+rVV10 of a compound of Sb, Te, Hg or Tl can be too wide as well as too narrow."], "caution": "Some of these results are doubtful; see the notes after them.", "values": {"infrared_active_lines": 15, "strongest_line_cm-1": 157, "its_intensity_km_per_mol": 119, "total_intensity_km_per_mol": 565, "highest_polar_longitudinal_frequency_cm-1": 215, "lines": [{"frequency_cm-1": 46, "symmetry": "A′ (⊥ b)", "relative_intensity": 0, "raman_active": true, "kinetic_energy": "In 48%, Sb 38%"}, {"frequency_cm-1": 50, "symmetry": "A″ (∥ b)", "relative_intensity": 0, "raman_active": true, "kinetic_energy": "In 42%, Sb 42%, Se 16%"}, {"frequency_cm-1": 55, "symmetry": "A″ (∥ b)", "relative_intensity": 3, "raman_active": true, "kinetic_energy": "In 54%, Se 27%, Sb 19%"}, {"frequency_cm-1": 63, "symmetry": "A′ (⊥ b)", "relative_intensity": 40, "raman_active": true, "kinetic_energy": "Se 75%, In 16%"}, {"frequency_cm-1": 79, "symmetry": "A′ (⊥ b)", "relative_intensity": 6, "raman_active": true, "kinetic_energy": "Se 47%, In 46%"}, {"frequency_cm-1": 111, "symmetry": "A′ (⊥ b)", "relative_intensity": 4, "raman_active": true, "kinetic_energy": "Sb 53%, In 27%, Se 19%"}, {"frequency_cm-1": 140, "symmetry": "A′ (⊥ b)", "relative_intensity": 6, "raman_active": true, "kinetic_energy": "Sb 42%, Se 38%, In 20%"}, {"frequency_cm-1": 154, "symmetry": "A′ (⊥ b)", "relative_intensity": 38, "raman_active": true, "kinetic_energy": "Sb 42%, Se 39%, In 19%"}, {"frequency_cm-1": 157, "symmetry": "A″ (∥ b)", "relative_intensity": 100, "raman_active": true, "kinetic_energy": "Se 67%, In 31%", "motion": "stretches In–Se"}, {"frequency_cm-1": 168, "symmetry": "A″ (∥ b)", "relative_intensity": 1, "raman_active": true, "kinetic_energy": "Sb 98%"}, {"frequency_cm-1": 175, "symmetry": "A′ (⊥ b)", "relative_intensity": 54, "raman_active": true, "kinetic_energy": "Se 41%, Sb 33%, In 26%", "motion": "stretches In–Se"}, {"frequency_cm-1": 186, "symmetry": "A′ (⊥ b)", "relative_intensity": 70, "raman_active": true, "kinetic_energy": "In 49%, Se 29%, Sb 22%"}, {"frequency_cm-1": 198, "symmetry": "A″ (∥ b)", "relative_intensity": 92, "raman_active": true, "kinetic_energy": "Se 64%, In 35%", "motion": "stretches In–Se"}, {"frequency_cm-1": 200, "symmetry": "A′ (⊥ b)", "relative_intensity": 3, "raman_active": true, "kinetic_energy": "Sb 69%, In 23%"}, {"frequency_cm-1": 202, "symmetry": "A′ (⊥ b)", "relative_intensity": 58, "raman_active": true, "kinetic_energy": "In 53%, Se 40%", "motion": "stretches In–Se"}]}, "structure": {"cell": {"a": 12.872, "b": 4.129, "c": 7.381, "beta": 115.65}, "sites": [["In", "2a", 0, 0, 0], ["In", "2a", 0.2273, 0, 0.6477], ["Sb", "2a", 0.2315, 0, 0.0343], ["Sb", "2a", 0.8854, 0, 0.2563], ["Se", "2a", 0.4497, 0, 0.7414], ["Se", "2a", 0.6363, 0, 0.4209]], "relaxed_in": "r²SCAN+rVV10", "starting_structure": "a calculated one from the Alexandria database"}, "ground_state": {"method": "r²SCAN+rVV10", "program": "dft", "energy_above_hull_meV_per_atom": 31, "magnetic_order": "none"}, "notes_on_the_results": {"notes": ["The second strongest line, at 198 cm⁻¹, is 92% as strong as the strongest, so a small error could make them change places.", "The Born charges, as means over directions and each element's atoms, are 2.83 for In, 0.09 for Sb and −2.91 for Se. A line's dipole needn't follow from the mean Born charges, since their principal values run from 2.00 to 3.42 for In, from −1.07 to 1.11 for Sb and from −4.00 to −1.84 for Se."]}, "run_times": {"this_property": ["r²SCAN+rVV10 finite-difference Γ-point phonons with their ground state (6 atoms, 144 k-points): 96 s on 16 vCPUs (Intel Xeon).", "r²SCAN DFPT permittivity and Born charges with their ground state (6 atoms, 144 k-points, 864-point k-mesh for the density and further k-points of its own for the field's response): 79 s on 16 vCPUs (AMD EPYC).", "Together these used 47 vCPU-minutes."]}}